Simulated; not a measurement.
{"formula": "Rb4PaU3S12", "space_group": "Im-3m", "property": "electric field gradients and quadrupole couplings", "method": {"name": "r²SCAN+rVV10", "program": "dft", "known_error": "In our tests on 74 crystals, none a known magnet or with a U, 83 quadrupole couplings lay typically 10% from the measured ones, but small ones can be far off, and in four salts with nearly degenerate d orbitals Fe's Mössbauer splittings were mostly 1.6 to 3 times too large."}, "notes": ["The gradients are for atoms at rest. Vzz is the tensor's principal value of largest size. A coupling is the size of eQVzz/h, for the isotope's tabulated quadrupole moment Q (Stone, IAEA, INDC(NDS)-0833, 2021). A site's number counts its element's sites in the structure's order.", "Spin–orbit coupling is left out, which can move the gradients at and beside Pa and U. In our tests it moved some heavy elements' by next to nothing, and Bi's in Bi₂Se₃ by over half.", "The gradients are those of the magnetic state, whose order, uneven filling of the orbitals or slight distortion can give a site a gradient or an asymmetry that the structure's symmetry forbids. Where it makes a site's atoms differ, the largest is given. An NQR line leaves out the hyperfine field of that order, which would split it.", "The remaining notes are on the crystal's structure and ground state.", "Few compounds of Pa have been made, so a missing competing phase is likelier than usual.", "A partly filled 5f shell has several states in r²SCAN, and a calculation can end in one that is up to 0.1 eV per atom above the lowest, with another gap and another ranking of the magnetic orders.", "The ground state's moments on uranium are the spins alone, without the orbital moments that spin–orbit coupling brings. The real moments on uranium, and their order, may be quite different, or they may vanish.", "r²SCAN puts the filled 5f levels of uranium too high and the empty ones too low, so the real gap may be much wider than r²SCAN's.", "The ground state's band edges weren't searched for again with spin–orbit coupling, so its gap with that may be too wide. The ground state's two gaps alone don't show whether spin–orbit coupling has inverted the bands.", "With spin–orbit coupling a gap in r²SCAN+rVV10 is usually too narrow, unless the bands are inverted, so it needn't be nearer the real one than the gap without.", "r²SCAN+rVV10 can choose the wrong magnetic order, or give one to a crystal that really has none."], "caution": "The crystal's structure or ground state is in some doubt; see the notes after the results.", "values": {"sites": {"Rb": {"Vzz_1e21_V_per_m2": 0.173, "asymmetry": 0.0, "Vzz_axis": "along ⟨111⟩", "isotope": "87Rb", "quadrupole_coupling_size_MHz": 0.557, "highest_NQR_line_MHz": 0.279}, "Pa": {"Vzz_1e21_V_per_m2": 0.0}, "U": {"Vzz_1e21_V_per_m2": null}, "S1": {"Vzz_1e21_V_per_m2": 0.3, "asymmetry": 0.0, "isotope": "33S", "quadrupole_coupling_size_MHz": 0.506, "highest_NQR_line_MHz": 0.253}, "S2": {"Vzz_1e21_V_per_m2": -0.5, "asymmetry": 0.0, "isotope": "33S", "quadrupole_coupling_size_MHz": 0.836, "highest_NQR_line_MHz": 0.418}}}, "structure": {"cell": {"a": 10.399}, "sites": [["Rb", "8c", 0.25, 0.25, 0.25], ["Pa", "2a", 0, 0, 0], ["U", "6b", 0, 0.5, 0.5], ["S", "12d", 0.25, 0, 0.5], ["S", "12e", 0.2511, 0, 0]], "relaxed_in": "r²SCAN+rVV10", "starting_structure": "a calculated one from the Alexandria database"}, "ground_state": {"method": "r²SCAN+rVV10", "program": "dft", "energy_above_hull_meV_per_atom": 1, "magnetic_order": "antiferromagnetic", "kind_of_order_is_decided_in_this_method": false}, "notes_on_the_results": {"notes": ["In 10²¹ V/m², Vzz comes out as −3.51 (asymmetry 0.00) at U. That isn't given as a value, since the f shell may be partly filled, and this calculation can't be relied on for which of its orbitals are filled.", "Among the atoms of Rb, Vzz lies along 4 different directions.", "The remaining notes are on the crystal's structure and ground state.", "Its orders lie further apart than couplings of spins could put them, mostly by their fillings of the 5f orbitals, so the order is in doubt."]}, "run_times": {"this_property": ["r²SCAN+rVV10 single point with electric field gradients (40 atoms, 32 k-points, spin-polarised): 58 s on 16 vCPUs (Intel Xeon)."]}}